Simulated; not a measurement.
{"material": "amorphous SiO₂/largely crystalline HfO₂ with an oxide layer of 75% U and 25% Te", "family": "dipole layers between amorphous silica and largely crystalline hafnia", "design": {"dopant": "Te", "codopant": "U", "share": 75}, "added_cations_1e14_per_cm2": {"Te": 1.81, "U": 5.44}, "method": "Learned potentials made this structure. NEP89 quenched the two films, and PET-MAD relaxed them, and then, with every mass set to 25 u, melted the middle of the stack at 5000 K, held it at 3200 K for 4.5 ps, cooled it to 1400 K in 9 ps and then to 100 K, and relaxed it. r²SCAN at 500 eV (PAW, Γ point, dipole correction) then relaxed it for up to 12 steps, towards 0.12 eV/Å. Atoms tagged 0 stayed where the potentials put them, and those tagged 2 moved as one body. The undoped stacks' and crystalline oxides' values were calculated beforehand in the DFT code, with the same PAW files. A threshold shift is the vacuum step of a blank, which is the same stack with a layer of HfO₂, less this stack's.", "check_against_measurements": "This method missed its check: for six elements, differences between mean shifts were 0.32 V off, where 0.25 was allowed and predicting no change gives 0.44. That supports a large change's direction, and not its size. The other quantities are unchecked. No measured shift was compared for Te. No measured shift was compared for U.", "limits": "There is no silicon channel, gate metal or fixed charge, and the layer was put at the interface by hand. The potentials have no explicit long-range electrostatics. PET-MAD's energies favour large dipoles more than r²SCAN's do, so it probably exaggerates differences between layers. The slab's free faces can set its gap. The melt's height is fixed by an assumed volume for each oxide, which the added thickness mostly repeats.", "note": "This is one small glass. Its step scatters from glass to glass by 0.6 to 1.2 V, depending on the layer, so only the mean of many is a prediction. A state's shares are as the DFT code divides it among the atoms, and another division would give other shares.", "zero_of_the_shifts": "The blank only adds HfO₂ to HfO₂, which should shift nothing, yet its vacuum step lies 0.26 ± 0.05 V from that of the stack with no layer, for an unknown cause. So the zero of these shifts is unsure by about that much, and those from the blank were mostly more negative than the measured ones.", "threshold_shift_of_all_cells_V": {"mean": -0.305, "standard_error": 0.071, "cells": 121, "mean_from_the_stack_with_no_layer": -0.029}, "r2SCAN": {"vacuum_step_hafnia_less_silica_eV": -1.678, "slab_gap_eV": 1.576, "highest_filled_state_shares": {"O": 0.78, "Si": 0.03, "Hf": 0.0, "U": 0.01, "Te": 0.17}, "lowest_empty_state_shares": {"O": 0.1, "Si": 0.0, "Hf": 0.01, "U": 0.89, "Te": 0.0}, "threshold_shift_V": 0.033, "largest_force_left_eV_per_angstrom": 0.077, "dopants": {"Te": {"effective_coordination_number": 3.38, "oxygen_bond_angstrom": 1.926, "share_of_its_oxygens_on_Si": 0.57, "share_of_its_oxygens_on_Hf": 0.29}, "U": {"effective_coordination_number": 4.26, "oxygen_bond_angstrom": 2.001, "share_of_its_oxygens_on_Si": 0.19, "share_of_its_oxygens_on_Hf": 0.48}}, "Si_O_Si_bridges": 42, "oxygens_on_one_Si": 12, "O_O_bonds": 0}, "structure_from_the_learned_potentials": {"cell_angstrom": [10.5, 10.5, 31.0], "elements": "O O O O O O Si Si Si O O O Si O Si Si Si Si O O O O O Si O O O Si O O Si O O O Si O O O Si O O Si O O O O O Si Si O Si O O O O O Si O O Si O Si O Si Si Si O O Si O O O O Hf Hf O Hf Hf O O Hf O O O Hf O O O O O O O Hf O Hf O O O O O Hf Hf O O O Hf Hf Hf O Hf O Hf O O O Hf O Hf O O O O O Hf O O O O O Hf O O Hf O Hf O O O Hf O O Hf Hf O U O O O O O O O O O O U O O O U O O U O O U U O Te O O Te O O", "tags": "110011000000110100011000011101011011011011000001000010111000010101010111122221121222212121222121212221222112111121121212212111122212111111112212111111111111111111111111111111", "positions_angstrom": [[9.481, 5.2, 12.883], [3.395, 5.948, 11.078], [2.245, 6.961, 6.268], [9.739, 0.756, 5.482], [4.583, 10.209, 12.507], [6.46, 10.196, 10.701], [4.377, 3.445, 7.05], [8.325, 4.834, 6.83], [2.793, 5.748, 7.197], [3.972, 4.904, 6.418], [1.731, 2.239, 9.12], [9.006, 8.667, 5.81], [6.14, 0.181, 12.222], [10.234, 10.252, 12.54], [6.05, 4.673, 9.058], [6.228, 3.338, 11.69], [5.438, 9.182, 6.886], [8.047, 7.608, 6.607], [8.058, 1.578, 7.253], [2.064, 3.843, 11.259], [2.205, 9.139, 12.004], [2.16, 9.079, 8.019], [0.265, 2.458, 7.058], [9.608, 6.411, 8.841], [4.755, 3.789, 8.61], [6.787, 3.79, 10.217], [3.76, 3.85, 15.961], [0.608, 9.109, 11.72], [3.973, 8.956, 6.211], [7.039, 4.21, 12.775], [6.451, 1.424, 7.13], [3.9, 0.184, 10.122], [9.027, 2.554, 13.385], [10.213, 9.863, 7.689], [9.282, 6.553, 11.985], [7.874, 7.199, 12.495], [1.187, 9.284, 5.611], [5.616, 6.121, 9.648], [5.421, 8.7, 17.367], [9.506, 5.06, 7.943], [9.308, 6.132, 10.401], [8.466, 4.081, 13.552], [5.422, 9.258, 8.529], [1.712, 4.614, 7.668], [3.032, 2.526, 6.936], [6.487, 8.022, 6.48], [5.645, 2.652, 6.418], [4.136, 6.762, 9.917], [9.346, 2.083, 6.392], [3.34, 6.514, 8.509], [2.411, 8.58, 6.483], [6.914, 4.845, 7.677], [4.07, 7.855, 16.924], [8.411, 7.38, 8.215], [0.452, 9.453, 10.142], [2.37, 5.824, 17.876], [1.533, 2.421, 10.706], [0.404, 7.352, 8.612], [8.251, 6.157, 5.893], [1.647, 2.975, 7.691], [6.047, 0.08, 6.327], [3.623, 9.586, 11.338], [5.942, 1.275, 8.663], [3.343, 4.588, 11.906], [10.173, 9.781, 6.068], [5.408, 0.014, 9.513], [8.738, 3.546, 5.908], [9.046, 2.86, 17.623], [0.667, 8.96, 8.633], [10.476, 7.673, 12.134], [2.014, 1.289, 11.758], [7.052, 9.931, 13.304], [2.204, 6.848, 15.209], [2.202, 4.567, 23.986], [9.199, 4.56, 23.992], [0.45, 0.425, 23.694], [0.455, 7.15, 25.087], [9.342, 5.719, 20.144], [8.778, 9.928, 17.795], [7.453, 5.676, 23.707], [5.78, 0.502, 20.108], [7.453, 0.427, 23.701], [5.704, 6.006, 25.518], [0.434, 3.147, 23.503], [3.951, 1.897, 25.087], [9.207, 4.221, 21.786], [2.2, 0.757, 25.504], [6.257, 2.667, 17.079], [5.699, 3.195, 25.472], [5.641, 1.945, 21.597], [2.21, 8.45, 25.45], [3.969, 8.399, 23.499], [0.446, 1.898, 25.086], [7.382, 4.952, 20.046], [3.96, 7.152, 25.087], [8.69, 5.774, 17.881], [9.206, 8.447, 25.464], [0.062, 7.826, 17.288], [2.206, 6.01, 25.51], [2.194, 3.197, 25.453], [5.706, 9.812, 23.983], [0.649, 3.179, 21.347], [9.202, 0.752, 25.512], [3.955, 0.427, 23.692], [5.71, 8.448, 25.462], [7.266, 3.315, 21.358], [7.598, 8.34, 21.403], [5.705, 4.561, 23.995], [5.916, 7.234, 21.148], [3.994, 3.188, 21.274], [2.268, 4.294, 21.898], [4.067, 8.56, 21.323], [5.697, 0.752, 25.51], [5.328, 9.987, 18.297], [1.383, 2.233, 15.607], [7.449, 1.898, 25.094], [6.412, 7.599, 18.146], [9.201, 9.811, 23.985], [0.688, 6.958, 19.953], [9.208, 6.005, 25.516], [3.959, 3.148, 23.506], [8.158, 4.368, 15.111], [3.957, 5.674, 23.702], [2.706, 0.977, 18.983], [4.492, 2.002, 19.357], [5.65, 4.418, 21.911], [7.464, 1.912, 19.818], [9.193, 3.195, 25.47], [7.447, 3.145, 23.509], [2.204, 9.816, 23.979], [2.235, 1.988, 20.76], [0.452, 5.673, 23.701], [7.598, 4.095, 16.964], [2.156, 8.993, 21.856], [0.288, 8.372, 21.363], [9.814, 1.634, 21.006], [0.171, 4.19, 19.661], [3.826, 7.35, 19.705], [4.614, 3.425, 17.857], [0.652, 1.432, 18.487], [0.449, 8.398, 23.501], [7.458, 7.152, 25.094], [5.599, 6.044, 19.535], [7.459, 8.396, 23.504], [0.577, 3.285, 17.549], [9.203, 6.951, 21.774], [9.202, 9.587, 21.921], [3.248, 4.945, 13.473], [6.336, 1.791, 12.153], [2.226, 9.459, 18.293], [5.846, 5.069, 17.726], [5.68, 5.898, 15.14], [4.341, 4.488, 19.71], [4.652, 3.673, 11.688], [8.418, 7.708, 15.313], [6.814, 7.968, 14.176], [8.584, 7.652, 19.582], [3.813, 10.28, 20.334], [4.973, 7.771, 13.668], [8.626, 7.82, 17.523], [2.492, 3.069, 18.222], [6.2, 8.95, 15.956], [9.202, 0.549, 19.479], [3.656, 1.265, 16.933], [10.415, 2.364, 11.145], [2.125, 7.578, 18.21], [3.864, 6.221, 15.096], [5.769, 9.66, 21.848], [0.206, 1.597, 12.9], [0.382, 4.726, 16.481], [7.479, 9.875, 20.045], [3.212, 2.109, 15.32], [4.176, 8.231, 10.584], [0.154, 9.722, 19.825]]}, "structure_after_r2SCAN": {"cell_angstrom": [10.5, 10.5, 31.0], "elements": "O O O O O O Si Si Si O O O Si O Si Si Si Si O O O O O Si O O O Si O O Si O O O Si O O O Si O O Si O O O O O Si Si O Si O O O O O Si O O Si O Si O Si Si Si O O Si O O O O Hf Hf O Hf Hf O O Hf O O O Hf O O O O O O O Hf O Hf O O O O O Hf Hf O O O Hf Hf Hf O Hf O Hf O O O Hf O Hf O O O O O Hf O O O O O Hf O O Hf O Hf O O O Hf O O Hf Hf O U O O O O O O O O O O U O O O U O O U O O U U O Te O O Te O O", "tags": "110011000000110100011000011101011011011011000001000010111000010101010111122221121222212121222121212221222112111121121212212111122212111111112212111111111111111111111111111111", "positions_angstrom": [[9.579, 5.167, 12.851], [3.415, 5.922, 11.047], [2.245, 6.961, 6.268], [9.739, 0.756, 5.482], [4.628, 10.176, 12.522], [6.488, 10.18, 10.697], [4.377, 3.445, 7.05], [8.325, 4.834, 6.83], [2.793, 5.748, 7.197], [3.972, 4.904, 6.418], [1.731, 2.239, 9.12], [9.006, 8.667, 5.81], [6.179, 0.153, 12.22], [10.265, 10.216, 12.528], [6.05, 4.673, 9.058], [6.274, 3.316, 11.698], [5.438, 9.182, 6.886], [8.047, 7.608, 6.607], [8.058, 1.578, 7.253], [2.121, 3.809, 11.323], [2.237, 9.145, 12.008], [2.16, 9.079, 8.019], [0.265, 2.458, 7.058], [9.608, 6.411, 8.841], [4.755, 3.789, 8.61], [6.786, 3.778, 10.214], [4.17, 3.806, 15.813], [0.646, 9.087, 11.705], [3.973, 8.956, 6.211], [7.146, 4.154, 12.765], [6.451, 1.424, 7.13], [3.933, 0.181, 10.142], [9.128, 2.503, 13.403], [10.213, 9.863, 7.689], [9.377, 6.503, 11.941], [7.942, 7.166, 12.348], [1.187, 9.284, 5.611], [5.633, 6.123, 9.646], [5.862, 8.625, 17.418], [9.506, 5.06, 7.943], [9.371, 6.056, 10.382], [8.587, 4.031, 13.512], [5.422, 9.258, 8.529], [1.712, 4.614, 7.668], [3.032, 2.526, 6.936], [6.487, 8.022, 6.48], [5.645, 2.652, 6.418], [4.15, 6.759, 9.902], [9.346, 2.083, 6.392], [3.34, 6.514, 8.509], [2.411, 8.58, 6.483], [6.914, 4.845, 7.677], [4.496, 7.906, 16.831], [8.411, 7.38, 8.215], [0.481, 9.462, 10.14], [2.852, 5.814, 17.564], [1.577, 2.408, 10.718], [0.404, 7.352, 8.612], [8.251, 6.157, 5.893], [1.647, 2.975, 7.691], [6.047, 0.08, 6.327], [3.658, 9.576, 11.345], [5.942, 1.275, 8.663], [3.392, 4.601, 11.925], [10.173, 9.781, 6.068], [5.432, 0.01, 9.514], [8.738, 3.546, 5.908], [9.488, 2.836, 17.598], [0.667, 8.96, 8.633], [10.552, 7.63, 12.1], [2.078, 1.272, 11.765], [7.12, 9.904, 13.294], [2.542, 7.072, 15.171], [2.696, 4.675, 23.798], [9.694, 4.669, 23.804], [0.945, 0.534, 23.506], [0.95, 7.259, 24.899], [9.842, 5.844, 20.043], [9.219, 9.853, 17.435], [7.948, 5.784, 23.519], [6.246, 0.585, 19.93], [7.948, 0.535, 23.513], [6.199, 6.115, 25.33], [0.929, 3.256, 23.315], [4.446, 2.006, 24.899], [9.716, 4.36, 21.63], [2.695, 0.866, 25.316], [6.617, 2.662, 16.956], [6.193, 3.303, 25.283], [6.141, 2.054, 21.419], [2.705, 8.559, 25.262], [4.464, 8.508, 23.31], [0.941, 2.007, 24.898], [7.951, 4.965, 19.82], [4.454, 7.261, 24.898], [8.98, 5.97, 17.534], [9.7, 8.556, 25.276], [0.524, 7.784, 17.232], [2.7, 6.119, 25.322], [2.688, 3.305, 25.265], [6.2, 9.92, 23.794], [1.12, 3.28, 21.171], [9.696, 0.861, 25.324], [4.449, 0.535, 23.504], [6.204, 8.557, 25.274], [7.782, 3.375, 21.176], [8.062, 8.448, 21.195], [6.199, 4.67, 23.807], [6.366, 7.312, 21.104], [4.432, 3.226, 21.102], [2.743, 4.379, 21.716], [4.531, 8.638, 21.155], [6.191, 0.86, 25.322], [5.749, 10.018, 18.179], [1.78, 2.406, 15.437], [7.944, 2.007, 24.906], [6.723, 7.571, 18.33], [9.695, 9.92, 23.797], [1.188, 7.061, 19.826], [9.703, 6.113, 25.328], [4.454, 3.256, 23.318], [8.34, 4.366, 15.072], [4.452, 5.783, 23.514], [3.147, 0.991, 18.829], [4.927, 2.049, 19.185], [6.166, 4.554, 21.632], [7.89, 2.02, 19.585], [9.687, 3.304, 25.282], [7.942, 3.254, 23.321], [2.698, 9.925, 23.79], [2.673, 2.054, 20.599], [0.946, 5.781, 23.513], [7.978, 4.06, 16.942], [2.617, 9.113, 21.657], [0.745, 8.512, 21.198], [10.2, 1.818, 20.77], [0.661, 4.327, 19.478], [4.215, 7.352, 19.615], [5.003, 3.501, 17.713], [1.102, 1.459, 18.292], [0.944, 8.506, 23.313], [7.952, 7.261, 24.905], [6.053, 5.987, 19.601], [7.954, 8.505, 23.316], [1.041, 3.394, 17.392], [9.706, 7.071, 21.644], [9.654, 9.695, 21.75], [3.352, 5.054, 13.482], [6.354, 1.766, 12.169], [2.636, 9.434, 18.329], [6.279, 5.068, 17.702], [5.953, 5.929, 15.085], [4.664, 4.528, 19.576], [4.708, 3.686, 11.77], [8.831, 7.693, 14.938], [7.117, 7.929, 14.12], [9.047, 7.697, 19.435], [4.288, 10.386, 20.216], [5.225, 7.868, 13.771], [9.007, 7.907, 17.3], [2.906, 3.102, 18.095], [6.888, 8.708, 16.132], [9.63, 0.744, 19.182], [3.92, 1.19, 16.778], [10.474, 2.334, 11.184], [2.553, 7.562, 18.082], [4.136, 6.283, 15.056], [6.29, 9.759, 21.624], [0.296, 1.531, 12.908], [0.54, 4.75, 16.326], [8.012, 10.012, 19.787], [3.584, 2.091, 15.174], [4.193, 8.217, 10.593], [0.447, 9.881, 19.631]]}, "run_times": ["melt and quench of 2 cells with the learned potential PET-MAD, 64 runs (174 atoms): 2,227 to 6,177 s each on 4 vCPUs (AMD EPYC, Intel Xeon).", "r²SCAN relaxation, 127 runs (174 atoms): 573 to 6,241 s each on 16 vCPUs (AMD EPYC, Intel Xeon).", "HSE06 single point, 4 runs (174 atoms): 844 to 1,177 s each on 16 vCPUs (AMD EPYC)."]}